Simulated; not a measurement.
{"formula": "MgS", "space_group": "F-43m", "property": "point defect", "of": {"defect": "Mg vacancy"}, "method": {"name": "HSE06 supercell at one k-point, with the atoms held where r²SCAN left them after a search in PBEsol, and corrected for its size", "program": "VASP 6.6.1, with our DFT code for the band gap and the permittivities, and pydefect 0.10.1 for the correction", "known_error": "This sort of defect wasn't checked systematically, but donors' levels deeper than 0.1 eV were 0.3 eV from measured ones on average, and anion vacancies' 0.5 eV; it binds localised holes less deeply than our study in r²SCAN, by up to 2 eV in the widest gaps."}, "notes": ["VASP then ran HSE06 on six of the defect's structures and on the perfect cell, with the atoms held. Those are the states that were stable in r²SCAN or might become so, and the hybrid hasn't tested any other charge. The valence-band top is the perfect cell's highest level, moved by r²SCAN's step from its k-point to the true top, and the gap of 4.5 eV is HSE06's by our DFT code.", "The remaining notes are on the crystal's structure and ground state.", "The gap in r²SCAN is typically 20 to 30% too narrow, by our tests."], "caution": "Some of these results are doubtful; see the notes after them.", "structure": {"cell": {"a": 5.663}, "sites": [["Mg", "4a", 0, 0, 0], ["S", "4c", 0.25, 0.25, 0.25]], "relaxed_in": "r²SCAN", "starting_structure": "a calculated one from the Open Quantum Materials Database"}, "values": {"host_band_gap_eV": 4.53, "stable_charges": null, "transition_levels": [{"charges": "+3/+2", "above_valence_band_eV": null, "below_conduction_band_eV": null}, {"charges": "+2/-1", "above_valence_band_eV": null, "below_conduction_band_eV": null}, {"charges": "-1/-2", "above_valence_band_eV": 2.0, "below_conduction_band_eV": 2.52}]}, "ground_state": {"method": "r²SCAN", "program": "our DFT code", "energy_above_hull_meV_per_atom": 31, "magnetic_order": "none"}, "notes_on_the_results": {"notes": ["Charges from +4 to −2 were calculated, in a supercell of 54 atoms whose images lie 12.0 Å apart. There, at one mean-value k-point, away from Γ, VASP relaxed 41 defect structures with PBEsol, and then, with r²SCAN, the best at each charge that the defect held. A relaxation stops, often at its first step in the second functional, once it is predicted to gain under 4 meV more in the first or 8 meV in the second, and that gain is counted. One that runs out of steps may have up to 50 meV left. The size correction (after Kumagai and Oba) uses a static permittivity of 6.2.", "As the Fermi level rises through the gap, the defect's charge seems to go from +3 to +2, then −1, then −2. (+3/+2) isn't settled, and came out 0.29 eV above the valence-band top and 4.23 eV below the conduction-band bottom. (+2/−1) isn't settled: at a charge of 0, a further hole may well be held like the one before it, but this method can't show by how much. Whatever that state's energy, the charges +1 and −1 cross 1.42 eV above the valence-band top and 3.11 eV below the conduction-band bottom, so the acceptor level is at least that deep. The charge of +2 may not be stable at all, since the state at a charge of 0 may lie lower. (−1/−2) lies 2.00 eV above the valence-band top and 2.52 eV below the conduction-band bottom.", "Counting from the valence-band top, the study from r²SCAN's energies, in the same gap, has (+3/+2) at 0.18 eV; (+2/−1) unsettled at 1.14 eV; (−1/−2) at 2.66 eV. That study's energy at a charge of −1 isn't plain r²SCAN's, whose self-interaction tends to spread a carrier. The trapped hole's energy is taken from its orbital, as calculated in the same structure without that carrier. Not all of that study's levels are settled.", "At a charge of −2, its 4 nearest S (at first 2.45 Å away) move by under 0.05 Å on average. At a charge of −1, with one unpaired electron and 72% of the atoms' spin on one S, its 4 nearest S (at first 2.45 Å away) move by up to 0.3 Å outwards. At a charge of +2, one S atom nearby moves 3.1 Å, into the empty site, and then has 3 S at 2.26 to 2.44 Å. At a charge of +3, with one unpaired electron and 87% of the atoms' spin on two S, one S atom nearby moves 2.6 Å, into the empty site, and then has 2 S at 2.10 Å.", "With self-interaction taken out, the study in r²SCAN traps a hole 2.66 eV from the valence-band top, at a charge of −1. Methods can differ by half an eV or more on such a carrier, even on one structure.", "At a charge of +4 and +2 at least one starting structure didn't settle, or rearranged the whole cell, and is left out. At a charge of 0 or above, the vacancy's holes can bond the anions around it in many ways. So further starting structures brought those anions together, or moved one towards the empty site. The most promising new structures, if any, were also relaxed in r²SCAN, and count where it finds them clearly lower. A still lower one isn't ruled out. That near the valence-band top, and at so high a charge, (+3/+2) may not lie in the gap at all, given the error of the correction for the cell's size.", "These further numbers aren't settled. By HSE06's own states, at +4, +3, +2, +1, −1 and −2, (+2/−1) lies 1.43 eV above the valence-band top.", "At a charge of +2 it has in effect become S on Mg's site beside a vacancy of S. No barrier to that change was calculated, so a plain vacancy may persist, with other levels. Only the nearest neighbours are listed, so longer bonds may be left out.", "HSE06 often makes so wide a gap too narrow, by a few tenths of an eV or, in the widest, by over 2 eV, so levels may lie further from one edge or both than is given, and one just inside the true gap may be missed.", "The remaining notes are on the crystal's structure and ground state.", "The crystal lies 31 meV per atom above another structure of this formula, a measured one (COD 9008672) in space group Fm-3m."]}, "run_times": {"this_property": ["Our DFT code, r²SCAN single point (2 atoms, 6×6×6 k-mesh): 3 s on 4 vCPUs (Intel Xeon Platinum 8488C).", "Our DFT code, HSE06 single point with band energies (2 atoms, 5×5×5 k-mesh, bands at 2 k-points): 6 s on 16 vCPUs (AMD EPYC).", "Our DFT code, r²SCAN single point with band energies (2 atoms, 7×7×7 k-mesh, bands at 4 k-points): 3 s on 4 vCPUs (AMD EPYC 9R45).", "Our DFT code, r²SCAN DFPT Γ-point phonons, permittivity and Born charges with their ground state (2 atoms, 6×6×6 k-mesh, further k-points of its own for the field's response): 6 s on 4 vCPUs (Intel Xeon 6975P-C).", "pydefect, finite-size charge corrections, 55 runs: 2 to 3 s each on 4 vCPUs (AMD EPYC), summing to 1.9 min.", "Its runs, timed or not, include those on the perfect crystal, and the semilocal search for the defect's structures."]}}